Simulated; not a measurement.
{"formula": "Na6OSe2", "space_group": "P-3m1", "property": "effective masses", "method": {"name": "r²SCAN without spin–orbit coupling or phonons, as the bare bands' conductivity masses, averaged over each edge's carriers at 300 K", "program": "The DFT code and BoltzTraP2 26.3.1", "known_error": "In our tests against HSE06 with spin–orbit coupling, r²SCAN's mean masses were 8% off for the electrons of 12 semiconductors and 13% off for the holes of nine, which were mostly too light."}, "notes": ["A carrier's mass is the harmonic mean over directions.", "The distance to the next band is the least at one k-point, among the states within 0.1 eV of the edge.", "The remaining notes are on the crystal's structure and ground state.", "The gap in r²SCAN is typically 20 to 30% too narrow, by our tests."], "structure": {"cell": {"a": 6.581, "c": 4.787}, "sites": [["Na", "6i", 0.1727, 0.8273, 0.2268], ["O", "1a", 0, 0, 0], ["Se", "2d", "1/3", "2/3", 0.7261]], "relaxed_in": "r²SCAN", "starting_structure": "a calculated one from the Alexandria database"}, "values": {"electron_mass_mₑ": 0.26, "electron_masses_by_direction_mₑ": {"in the ab plane": 0.26, "along c": 0.27}, "electron_density_of_states_mass_mₑ": 0.25, "effective_density_of_conduction_states_at_300_K_per_cm3": 3.2e+18, "conduction_bottom_at": "Γ", "distance_to_the_next_conduction_band_eV": 2.44, "hole_mass_mₑ": 1.9, "hole_masses_by_direction_mₑ": {"in the ab plane": 1.6, "along c": 2.9}, "hole_density_of_states_mass_mₑ": 4.3, "effective_density_of_valence_states_at_300_K_per_cm3": 2.3e+20, "valence_top_at": "Γ", "distance_to_the_next_valence_band_eV": 0.0}, "ground_state": {"method": "r²SCAN", "program": "dft", "energy_above_hull_meV_per_atom": 47, "magnetic_order": "none"}, "notes_on_the_results": {"notes": ["Two bands meet at the valence top."]}, "run_times": {"this_property": ["r²SCAN single point with band energies, 2 runs (9 atoms, 60 k-points): 4 s (bands at 33 k-points) and 7 s (bands at 53 k-points) on 4 vCPUs (AMD EPYC).", "r²SCAN single point with band energies, 4 runs (9 atoms, 60 k-points): from 6 s (bands at 158 k-points) to 15 s (bands at 320 k-points) on 16 vCPUs (AMD EPYC), summing to 40 s.", "BoltzTraP2, band interpolation and Boltzmann transport (9 atoms, 4 bands, 489 irreducible k-points): 34 s on 4 vCPUs (AMD EPYC).", "Together these used 14 vCPU-minutes."]}}